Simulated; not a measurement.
{"formula": "Mg3Ag2Zn2Ga4", "space_group": "P-3m1", "property": "relaxed structure and formation energy", "method": {"name": "r²SCAN", "program": "dft", "known_error": "On alloys and other crystals with few anions or none in our tests, it missed measured formation enthalpies by 0.05 eV per atom and volumes by 1.5% on average. Its competing phases and elements may have used any of our builds. Put on one zero, their energies agreed within 0.13 meV per atom in nine of ten, but about one magnetic run in fifty ended in another state."}, "notes": ["The hull is built from a list of measured and predicted phases of these elements, in the same method. Most of those were relaxed by a learned potential and then loosely by DFT, which in a few left the potential's cell as it was.", "In our tests the cohesive energies of 22 transition metals missed by 0.4 eV per atom on average, and a compound carries its elements' errors in proportion.", "The states at the Fermi level are averaged over about 0.1 eV.", "A label such as Mg1 counts that element's sites, in the structure's order.", "The formation energy is relative to hcp Mg, fcc Ag, hcp Zn and α-Ga.", "Our list of phases has no other structure of this formula, so none was compared."], "caution": "Some of these results are doubtful; see the notes after them.", "structure": {"cell": {"a": 4.37, "c": 12.202}, "sites": [["Mg", "1a", 0, 0, 0], ["Mg", "2c", 0, 0, 0.2646], ["Ag", "2d", "1/3", "2/3", 0.0912], ["Zn", "2d", "1/3", "2/3", 0.635], ["Ga", "2d", "1/3", "2/3", 0.4249], ["Ga", "2d", "1/3", "2/3", 0.8488]], "relaxed_in": "r²SCAN", "before_relaxation": {"source": "a calculated one from the Alexandria database", "space_group": "P-3m1", "cell": {"a": 4.454, "c": 12.301}, "sites": [["Mg", "1a", 0, 0, 0], ["Mg", "2c", 0, 0, 0.2671], ["Ag", "2d", "1/3", "2/3", 0.1442], ["Zn", "2d", "1/3", "2/3", 0.5828], ["Ga", "2d", "1/3", "2/3", 0.3708], ["Ga", "2d", "1/3", "2/3", 0.8875]]}}, "values": {"formation_energy_eV_per_atom": -0.067, "energy_above_hull_meV_per_atom": 73, "cohesive_energy_eV_per_atom": 2.36, "band_gap_eV": 0.0, "states_at_fermi_level_per_eV_per_atom": 0.3, "unenhanced_sommerfeld_coefficient_mJ_per_K2_per_mol_of_atoms": 0.7, "density_g_per_cm3": 5.75, "volume_Å3_per_atom": 18.35, "magnetic_order": "none", "dimensions_of_bonding": 3, "is_polar": false, "nearest_neighbours_Å": {"Zn–Ga": 2.56, "Ag–Ga": 2.63, "Mg–Ag": 2.76, "Mg–Zn": 2.8}, "neighbours": {"Mg1": "6 Ag at 2.76 Å, 6 Ga at 3.13 Å and 2 Mg at 3.23 Å", "Mg2": "3 Zn at 2.80 Å, 6 Ga (3 at 2.88 and 3 at 3.19 Å), 1 Mg at 3.23 Å and 3 Ag at 3.29 Å", "Ag": "4 Ga (3 at 2.63 and 1 at 2.96 Å) and 6 Mg (3 at 2.76 and 3 at 3.29 Å)", "Zn": "5 Ga (1 at 2.56, 1 at 2.61 and 3 at 2.63 Å) and 3 Mg at 2.80 Å", "Ga1": "4 Zn (1 at 2.56 and 3 at 2.63 Å), 3 Ga at 3.12 Å and 3 Mg at 3.19 Å", "Ga2": "1 Zn at 2.61 Å, 4 Ag (3 at 2.63 and 1 at 2.96 Å) and 6 Mg (3 at 2.88 and 3 at 3.13 Å)"}, "shortest_distances_of_other_pairs_Å": {"Ag–Ag": 3.37}, "lowest_mixture_of_other_formulas": [{"formula": "Mg2Ga5", "space_group": "I4/mmm", "share_of_atoms": 0.497, "formation_energy_eV_per_atom": -0.137, "structure_is_from": "the Materials Project"}, {"formula": "MgAgZn", "space_group": "Imma", "share_of_atoms": 0.366, "formation_energy_eV_per_atom": -0.17, "structure_is_by_analogy": true}, {"formula": "Ag6Zn7", "space_group": "R-3m", "share_of_atoms": 0.111, "formation_energy_eV_per_atom": -0.052, "structure_is_from": "Alexandria"}, {"formula": "MgAgGa", "space_group": "P-62m", "share_of_atoms": 0.026, "formation_energy_eV_per_atom": -0.156, "structure_is_by_analogy": true}], "energy_above_that_mixture_meV_per_atom": 73}, "notes_on_the_results": {"notes": ["DFT reaches this structure both by itself and after a learned potential has taken the relaxation's first steps. No distortion of lower symmetry was looked for, except any that an order of spins or orbitals brings, so the crystal may be unstable against one.", "The crystal's relaxation moved far from the starting structure.", "No lower state came from starting with parallel spins."]}, "run_times": {"relaxation_and_ground_state": ["The learned potential PET-MAD, first guess at the structure, which DFT may not use (11 atoms): 15 s on 4 vCPUs (AMD EPYC).", "r²SCAN single point, 6 runs (11 atoms): from 9 s (192 k-points, light settings) to 40 s (192 k-points, spin-polarised, light settings) on 4 vCPUs, summing to 1.9 min.", "r²SCAN relaxation, 3 runs (11 atoms): from 14 s (243 k-points, 10 steps) to 25 s (576 k-points, 4 steps) on 16 vCPUs, summing to 60 s.", "r²SCAN relaxation (11 atoms, 72 k-points, 10 steps): 80 s on 4 vCPUs (Intel Xeon).", "r²SCAN single point with band energies (11 atoms, 243 k-points, bands at 139 k-points): 12 s on 16 vCPUs (AMD EPYC).", "Together these used 33 vCPU-minutes."]}}